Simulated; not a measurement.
{"material": "amorphous Si₃₇B₃₃Al₃₀ oxide", "family": "silicate glasses and oxynitrides", "design": {"base": "Si", "second": "Al", "second_percent": 30, "third": "B", "third_percent": 33, "fourth": null, "fourth_percent": 0, "nitrogen": 0}, "nominal_atomic_percent": {"Al": 11.17, "B": 12.29, "O": 62.76, "Si": 13.78}, "method": "The learned potential PET-MAD-S 1.6 cooled 6 melts of about 102 atoms (starting temperature 4200 to 4500 K) at 120 K/ps, with its pressure corrected to DFT's, to 45% of their starting temperature, and then to 300 K in a few ps. r²SCAN+rVV10 then relaxed each glass's atoms and volume at 0 K. Springs kept the hot anions from pairing. So fast a quench leaves more disorder than a real glass has, and the composition may really crystallise or unmix. VASP then calculated the cells in r²SCAN+rVV10 at one k-point, without spin. A cell counts as relaxed if no force is over 0.15 eV/Å. A learned potential proposes how the ions follow a strain or a field, and directions in which it slides are pinned. That can leave one cell's modulus a fifth too high. The moduli are Voigt's averages, an upper bound. Neighbours are counted within 1.32 times the cation's usual distance to its three nearest anions, and their means are over the cations. The mean bond length averages each kind of bond's median. The formation energy is from the elements' crystals and molecules, whose runs had their own cutoff and k-meshes, with no correction. The electrons' responses are plain r²SCAN's. The spectrum is of independent electrons on a finer mesh, with the empty bands raised by HSE06's shift. Tauc's line is fitted where α is 30,000 to 200,000 per cm, and no gap is given where it ends well below the cells' lowest transitions. The index is at 633 nm, from ε∞ in a finite field, with that spectrum's dispersion.", "check_against_measurements": {"summary": "Against measurements on dense films and bulk glasses of oxides and oxynitrides, this method's mean error, and its root-mean-square error in a change, were: density 1% low and 5% (45 cases); Young's modulus 18% low and 21% (29 cases); index 1% high and 3% (34 cases); dielectric constant κ 3% low and 37% (76 cases); Tauc gap 13% low and 23% (31 cases, and 1 with no value). Over amorphous materials of all sorts, they were 1% high and 2% for 50 bond lengths, and 1% high and 13% for 53 coordination numbers. No formation energy or thermal conductivity was compared.", "properties": {"density": {"bar": "met", "least_change_taken_as_resolved": "12%"}, "Young's modulus": {"bar": "missed, with an error in a change of 21% (23% among films), against a bar of 11% and 64% for predicting no change", "least_change_taken_as_resolved": "26%"}, "refractive index": {"bar": "missed, with an error in a change of 4.1% among films, against a bar of 3.5% and 19% for predicting no change", "least_change_taken_as_resolved": "7%"}, "dielectric constant κ": {"bar": "missed, with an error in a change of 37% (45% among films), against a bar of 15% and 90% for predicting no change", "least_change_taken_as_resolved": "57%"}, "Tauc gap": {"bar": "missed, with an error in a change of 23%, against a bar of 9% and 39% for predicting no change", "least_change_taken_as_resolved": "26%"}, "mean bond length": {"bar": "missed, with an error in a change of 2.7% among films, against a bar of 2% and 22% for predicting no change", "least_change_taken_as_resolved": "4%"}, "mean coordination number": {"bar": "missed, with an error in a change of 13% (15% among films), against a bar of 10% and 69% for predicting no change", "least_change_taken_as_resolved": "17%"}}}, "density_g_per_cm3": {"mean": 2.309, "standard_error": 0.036, "cells": 6}, "youngs_modulus_gpa": {"mean": 57.9, "standard_error": 2.935, "cells": 6}, "refractive_index": {"mean": 1.507, "standard_error": 0.008, "cells": 4}, "static_dielectric_constant": {"mean": 4.617, "standard_error": 0.119, "cells": 4}, "tauc_gap_ev": {"mean": 6.922, "standard_error": 0.084, "cells": 4}, "mean_coordination": {"mean": 3.728, "standard_error": 0.013, "cells": 6}, "mean_bond_length_angstrom": {"mean": 1.601, "standard_error": 0.004, "cells": 6}, "formation_energy_ev_per_atom": {"mean": -2.862, "standard_error": 0.007, "cells": 6}, "reuss_lower_bound_on_youngs_modulus_gpa": 46.189, "neighbours": {"Al": {"O": {"number": 4.188, "median_distance_angstrom": 1.766}}, "B": {"O": {"number": 3.0, "median_distance_angstrom": 1.363}}, "O": {"Al": {"number": 0.753, "median_distance_angstrom": 1.766}, "B": {"number": 0.586, "median_distance_angstrom": 1.363}, "Si": {"number": 0.875, "median_distance_angstrom": 1.619}}, "Si": {"O": {"number": 4.0, "median_distance_angstrom": 1.619}}}, "spectrum": {"note": "Near and below the gap it includes the defect states that so fast a quench leaves.", "photon_energy_ev": [5.9, 6.4, 6.9, 7.4, 7.9, 8.4, 8.9, 9.4, 9.9], "epsilon_2": [0.0, 0.007, 0.037, 0.09, 0.18, 0.34, 0.582, 0.896, 1.269]}, "notes_on_the_results": {"remarks": ["HSE06's highest filled and lowest empty levels at Γ, which may be a defect's, lie 6.19, 6.27, 5.91, 5.94 eV apart in the cells. It puts the six levels on each side of the gap 1.14 eV further apart, on average, than r²SCAN does.", "Tauc's line is fitted to the cells' mean r²SCAN spectrum of independent electrons, raised by that much, where α is 30,000 to 200,000 cm⁻¹. α first reaches 10,000 cm⁻¹ at 7.00 eV and 100,000 cm⁻¹ at 8.60 eV.", "The cells' own indices are 1.521, 1.508, 1.485, 1.515, and those cells' mean density is 2.276 g/cm³."]}, "run_times": ["melt and quench on the learned potential PET-MAD-S 1.6, 2 runs (102 atoms): 6,199 to 6,276 s each on 4 vCPUs (AMD EPYC).", "r²SCAN+rVV10 relaxation in VASP, 6 runs (102 atoms): 291 to 1,932 s each on 16 vCPUs (AMD EPYC).", "r²SCAN response to a field in VASP, 4 runs (102 atoms): 893 to 1,810 s each on 16 vCPUs (AMD EPYC, Intel Xeon).", "r²SCAN+rVV10 force constants in VASP, 4 runs (102 atoms): 362 to 651 s each on 16 vCPUs (AMD EPYC, Intel Xeon).", "r²SCAN+rVV10 elastic constants in VASP, 6 runs (102 atoms): 612 to 1,206 s each on 16 vCPUs (AMD EPYC, Intel Xeon).", "HSE06 levels in VASP, 4 runs (102 atoms): 95 to 180 s each on 16 vCPUs (AMD EPYC, Intel Xeon).", "r²SCAN optical spectrum in VASP, 4 runs (102 atoms): 381 to 806 s each on 16 vCPUs (AMD EPYC, Intel Xeon).", "melt and quench on the learned potential PET-MAD-S 1.6 (with VASP's single points, to correct its pressure), 4 runs (102 atoms): 8,224 to 8,435 s each on 4 vCPUs (AMD EPYC)."]}